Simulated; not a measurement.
{"formula": "Rh5IrPt6", "space_group": "Immm", "property": "electric field gradients and quadrupole couplings", "method": {"name": "r²SCAN", "program": "dft", "known_error": "In our tests on 74 crystals, 83 quadrupole couplings of various elements lay typically 10% from the measured ones, and within 25% four times in five, though small ones can be far off."}, "notes": ["Spin–orbit coupling is left out, which can move the gradients at and beside Ir and Pt. In our tests it moved some heavy elements' by next to nothing, and Bi's in Bi₂Se₃ by over half."], "caution": "Some of these results are doubtful; see the notes after them.", "values": {"sites": null}, "structure": {"cell": {"a": 3.877, "b": 7.731, "c": 11.636}, "sites": [["Rh", "2a", 0, 0, 0], ["Rh", "4i", 0, 0, 0.3335], ["Rh", "4j", 0.5, 0, 0.1659], ["Ir", "2d", 0.5, 0, 0.5], ["Pt", "4h", 0, 0.2494, 0.5], ["Pt", "8l", 0, 0.2505, 0.1666]], "relaxed_in": "r²SCAN", "starting_structure": "a calculated one from the Alexandria database"}, "ground_state": {"method": "r²SCAN", "program": "dft", "energy_above_hull_meV_per_atom": 36, "magnetic_order": "none", "kind_of_order_is_decided_in_this_method": false}, "notes_on_the_results": {"notes": ["The gradients are for atoms at rest. Vzz is the tensor's principal value of largest size, in 10²¹ V/m², and η its asymmetry. C_Q is the size of eQVzz/h, for ¹⁹¹Ir, which has spin 3/2 and Q = +816 mb (Stone, IAEA, INDC(NDS)-0833, 2021). A site's number counts its element's sites in the structure's order. None is given as a value, since a gradient at Ir didn't settle.", "The gradient at Ir didn't settle, since its Vzz of about +0.61 changes by 0.20 on a coarser mesh of k-points.", "Vzz at other sites: Rh1 +0.71 (with η = 0.86, so of unsure sign), Rh2 +0.42 (with η = 0.87, so of unsure sign), Rh3 −0.02, Pt1 +1.06, Pt2 +1.28. Vzz at Rh2 and Rh3 is unsure, since it changes much with the k-points.", "At another element's site that isn't called unsure, a coarser mesh of k-points may change the gradient by up to a quarter, or by 0.04 × 10²¹ V/m² where it is small.", "The remaining notes are on the crystal's structure and ground state.", "The magnetic order is undecided, since the lowest states are too close to rank with confidence."]}, "run_times": {"this_property": ["r²SCAN single point with electric field gradients, 2 runs (12 atoms, 800 eV cutoff): 39 s (540 k-points) and 68 s (1,080 k-points) on 16 vCPUs (Intel Xeon)."]}}